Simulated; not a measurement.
{"formula": "LaRuGa", "space_group": "Pnma", "property": "electric field gradients and quadrupole couplings", "method": {"name": "r²SCAN", "program": "dft", "known_error": "In our tests on 74 crystals, 83 quadrupole couplings of various elements lay typically 10% from the measured ones, and within 25% four times in five, though small ones can be far off."}, "notes": ["The gradients are for atoms at rest. Vzz is the tensor's principal value of largest size. A coupling is the size of eQVzz/h, for the isotope's tabulated quadrupole moment Q (Stone, IAEA, INDC(NDS)-0833, 2021)."], "caution": "Some of these results are doubtful; see the notes after them.", "structure": {"cell": {"a": 7.492, "b": 4.761, "c": 6.935}, "sites": [["La", "4c", 0.039, 0.25, 0.1885], ["Ru", "4c", 0.3491, 0.25, 0.951], ["Ga", "4c", 0.1849, 0.25, 0.6179]], "relaxed_in": "r²SCAN", "starting_structure": "a calculated one from the Alexandria database"}, "values": {"sites": {"La": {"Vzz_1e21_V_per_m2": 11.3, "asymmetry": 0.09, "isotope": "139La", "quadrupole_coupling_size_MHz": 56.3, "highest_NQR_line_MHz": 12.1}, "Ru": {"Vzz_1e21_V_per_m2": 9.52, "asymmetry": 0.36, "isotope": "101Ru", "quadrupole_coupling_size_MHz": 106, "highest_NQR_line_MHz": 31.0}, "Ga": {"Vzz_1e21_V_per_m2": 5.33, "asymmetry": 0.74, "Vzz_axis": "at 51° to its shortest bond (to Ru)", "isotope": "69Ga", "quadrupole_coupling_size_MHz": 22.1, "highest_NQR_line_MHz": 12.0}}}, "ground_state": {"method": "r²SCAN", "program": "dft", "energy_above_hull_meV_per_atom": 44, "magnetic_order": "none"}, "notes_on_the_results": {"notes": ["By Löwdin's projections, Ga's p orbital along the axis of Vzz holds 0.68 electrons, and the two across it 0.73 each on average. These counts move charge from anions to cations, so they compare only between sites with like neighbours, and to about 0.03 electron. In our tests an imbalance of under 0.2 electron followed the gradient poorly.", "At La and Ru, a coarser mesh of k-points may change the gradient by up to a quarter, or by 0.04 × 10²¹ V/m² where it is small.", "The remaining notes are on the crystal's structure and ground state.", "The crystal lies 44 meV per atom above another structure of this formula, one built by analogy with a form of LaScGa, in space group P4/nmm."]}, "run_times": {"this_property": ["r²SCAN single point with electric field gradients (12 atoms, 756 k-points): 19 s on 16 vCPUs (AMD EPYC).", "r²SCAN single point with electric field gradients (12 atoms, 350 k-points): 44 s on 4 vCPUs (Intel Xeon).", "r²SCAN single point (12 atoms, 350 k-points): 72 s on 4 vCPUs (Intel Xeon).", "Together these used 13 vCPU-minutes."]}}